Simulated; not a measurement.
{"formula": "Ti5Ga2Sn2", "space_group": "P2_1/c", "property": "magnetic ground state among collinear orders", "method": {"name": "r²SCAN", "program": "dft", "known_error": "On metals with no moment on V to Ni or in an f shell in our tests, it told rightly whether a magnet has a net moment or is an antiferromagnet in 4 of 7, gave moments to 7 of 18 that have no magnetic order, and made weak magnets' moments several times too large. Its competing phases and elements may have used any of our builds. Put on one zero, their energies agreed within 0.13 meV per atom in nine of ten, but about one magnetic run in fifty ended in another state."}, "notes": ["The moments are spins alone, and a site's is that within a sphere whose radius is about 0.4 of its atom's shortest bond.", "A label such as Ti1 counts that element's sites, in the structure's order.", "The values with spin–orbit coupling rest on a further run, with no atom moved and the spins started along c. All the others leave it out.", "r²SCAN can give a metal moments that are too large, or that the real one lacks, and can choose the wrong order."], "caution": "Some of these results are doubtful; see the notes after them.", "values": {"magnetic_order": "ferromagnetic", "kind_of_order_is_decided_in_this_method": true, "net_moment_μB_per_formula_unit": 1.83, "magnetisation_T": 0.13, "site_moments_μB": {"Ti1": 0.62, "Ti3": 0.09, "Ti2": 0.29}, "spin_polarisation_at_fermi_level_percent": -3, "with_spin_orbit": {"sizes_of_spin_moments_μB": {"Ti": {"from": 0.09, "to": 0.62}}, "net_spin_moment_μB_per_formula_unit": 1.82}, "without_it_on_the_same_k_points": {"sizes_of_spin_moments_μB": {"Ti": {"from": 0.09, "to": 0.62}}, "net_spin_moment_μB_per_formula_unit": 1.81}, "list_of_orders_from_another_structure_or_filling": [{"order": "parallel spins", "energy_meV_per_magnetic_atom": 0}, {"order": "spins opposed in all of the Ti–Ti pairs at 3.11 Å, half at 4.94 Å and all at 6.94 Å (0.2 to 0.4 μB on only 2/5 of the Ti)", "energy_meV_per_magnetic_atom": 7.3}, {"order": "spins opposed in half of the Ti–Ti pairs at 3.11 Å, half at 4.94 Å and none at 6.94 Å (0.3 μB on only 3/5 of the Ti)", "energy_meV_per_magnetic_atom": 7.9}, {"order": "spins opposed in all of the Ti–Ti pairs at 4.94 Å and none at 6.94 Å (0.4 μB on only 1/5 of the Ti)", "energy_meV_per_magnetic_atom": 9.0}]}, "structure": {"cell": {"a": 7.273, "b": 7.01, "c": 6.907, "beta": 112.35}, "sites": [["Ti", "2a", 0, 0, 0], ["Ti", "4e", 0.2321, 0.1746, 0.7646], ["Ti", "4e", 0.2754, 0.6782, 0.9387], ["Ga", "4e", 0.0106, 0.6294, 0.1324], ["Sn", "4e", 0.4299, 0.0307, 0.1808]], "relaxed_in": "r²SCAN", "starting_structure": "a calculated one from the Alexandria database"}, "ground_state": {"method": "r²SCAN", "program": "dft", "energy_above_hull_meV_per_atom": 82}, "notes_on_the_results": {"notes": ["By their coarse meshes of k-points, the list's energies can be several meV off.", "The runs in the list of orders had another structure, spin state or filling of the orbitals than the ground state, so their energies don't measure the coupling of its spins.", "The polarisation is averaged over about 0.1 eV, and is negative since it favours the minority spin.", "The crystal's relaxation began in space group Cmce with 18 atoms in the primitive cell, and didn't keep that symmetry.", "This is the lowest state found from nine collinear starts. The list's distances and energies, per magnetic atom, are from rougher runs with fewer k-points, on the structure to which parallel spins first relaxed. With the two compared states relaxed and with the full k-points, the best other state (spins opposed in all of the pairs at 4.94 Å and none at 6.94 Å) lies 22 meV per magnetic atom higher. The list leaves out further states, from +13.4 up. The atoms that count as magnetic here are 1/5 of the Ti.", "Parallel spins gain 93 meV per magnetic atom by a distortion that changes the crystal's symmetry, to which an opposed order led.", "Another order, which lay 7.3 meV per magnetic atom above parallel spins in the rougher runs, has no final run on this state's structure. So their lead may be smaller."]}}